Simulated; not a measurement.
{"formula": "Pb2MnNpS5", "space_group": "Cmc2_1", "property": "relaxed structure and formation energy", "method": {"name": "r²SCAN", "program": "dft", "known_error": "On compounds of Pa to Cm in our tests, with or without rVV10, it missed over 50 measured formation enthalpies by 0.07 to 0.08 eV per atom and 147 volumes by 2.2% on average."}, "notes": ["A learned potential took the relaxation's first steps, and DFT finished it. No distortion of lower symmetry was looked for, except any that an order of spins or orbitals brings, so the crystal may be unstable against one.", "The values with spin–orbit coupling rest on a further run, with no atom moved and the spins started along c. All the others leave it out. With Pa to Cm we haven't tested the coupling's effect on the formation energy against measurement, and it can differ much between functionals and between programs.", "The hull is built from a list of measured and predicted phases of these elements, in the same method. Most of those were relaxed by a learned potential and then loosely by DFT, which in a few left the potential's cell as it was.", "In our tests the cohesive energies of 22 transition metals missed by 0.4 eV per atom on average, and a compound carries its elements' errors in proportion.", "In our tests the cohesive energies of Th to Cm missed by up to 1 eV per atom.", "Without spin–orbit coupling, which lowers free atoms of Tl, Pb, Bi and Po, the cohesive energy is too high.", "A label such as Pb1 counts that element's sites, in the structure's order.", "Our list of phases has no other structure of this formula, so none was compared.", "A partly filled 5f shell has several states in r²SCAN, and a calculation can end in one that is up to 0.1 eV per atom above the lowest, with another gap and another ranking of the magnetic orders.", "The moments on neptunium are the spins alone, without the orbital moment, which opposes the spin and is usually as large or larger. The real moments on neptunium, and their order, may be quite different, or they may vanish.", "Neptunium has no stable isotope, so this crystal is radioactive.", "With spin–orbit coupling a gap in r²SCAN is usually too narrow, so it needn't be nearer the real one than the gap without.", "r²SCAN can choose the wrong magnetic order, or give one to a crystal that really has none."], "caution": "Some of these results are doubtful; see the notes after them.", "structure": {"cell": {"a": 4.027, "b": 17.041, "c": 13.007}, "sites": [["Pb", "4a", 0, 0.0825, 0], ["Pb", "4a", 0, 0.1334, 0.3348], ["Mn", "4a", 0, 0.4462, 0.2307], ["Np", "4a", 0, 0.2109, 0.6295], ["S", "4a", 0, 0.0511, 0.6306], ["S", "4a", 0, 0.2793, 0.9917], ["S", "4a", 0, 0.3047, 0.2687], ["S", "4a", 0, 0.3658, 0.6661], ["S", "4a", 0, 0.4938, 0.8932]], "relaxed_in": "r²SCAN", "before_relaxation": {"source": "a calculated one from the Alexandria database", "space_group": "Cmc2_1", "cell": {"a": 4.028, "b": 17.045, "c": 12.91}, "sites": [["Pb", "4a", 0, 0.0992, 0], ["Pb", "4a", 0, 0.1223, 0.3417], ["Mn", "4a", 0, 0.4431, 0.2226], ["Np", "4a", 0, 0.2081, 0.6268], ["S", "4a", 0, 0.05, 0.6216], ["S", "4a", 0, 0.2821, 0.988], ["S", "4a", 0, 0.3078, 0.2652], ["S", "4a", 0, 0.3645, 0.6551], ["S", "4a", 0, 0.4958, 0.8835]]}}, "values": {"formation_energy_eV_per_atom": -1.146, "energy_above_hull_meV_per_atom": 28, "cohesive_energy_eV_per_atom": 4.26, "band_gap_eV": 1.12, "gap_is_direct": false, "least_direct_gap_eV": 1.22, "density_g_per_cm3": 6.45, "volume_Å3_per_atom": 24.79, "magnetic_order": "antiferromagnetic", "kind_of_order_is_decided_in_this_method": true, "net_moment_μB_per_formula_unit": 0.0, "formation_energy_with_spin_orbit_eV_per_atom": -1.085, "band_gap_with_spin_orbit_eV": 1.02, "dimensions_of_bonding": 3, "is_polar": true, "nearest_neighbours_Å": {"Mn–S": 2.35, "Np–S": 2.68, "Pb–S": 2.84}, "neighbours": {"Pb1": "6 S at 2.84 to 3.35 Å", "Pb2": "7 S at 2.98 to 3.23 Å", "Mn": "5 S (4 at 2.35 to 2.46 and 1 at 3.31 Å)", "Np": "6 S (1 at 2.68, 2 at 2.70 and 3 at 2.72 Å) [NpS₆ octahedron, angles 84 to 96°]", "S1": "2 Mn at 2.40 Å (114° apart), 1 Np at 2.72 Å and 1 Pb at 2.84 Å", "S2": "2 Np at 2.70 Å (96° apart) and 3 Pb (2 at 3.23 and 1 at 3.35 Å)", "S3": "1 Mn at 2.46 Å, 2 Np at 2.72 Å and 1 Pb at 3.04 Å", "S4": "1 Np at 2.68 Å, 4 Pb (2 at 2.98 and 2 at 3.08 Å) and 1 Mn at 3.31 Å", "S5": "1 Mn at 2.35 Å and 4 Pb (2 at 2.88 and 2 at 3.05 Å)"}, "shortest_distances_of_other_pairs_Å": {"Mn–Np": 3.6}, "lowest_mixture_of_other_formulas": [{"formula": "PbS", "space_group": "Fm-3m", "share_of_atoms": 0.444, "formation_energy_eV_per_atom": -0.666, "structure_is_from": "the Materials Project"}, {"formula": "MnS", "space_group": "F-43m", "share_of_atoms": 0.222, "formation_energy_eV_per_atom": -1.12, "structure_is_from": "the Materials Project"}, {"formula": "Np3S5", "space_group": "Pnma", "share_of_atoms": 0.222, "formation_energy_eV_per_atom": -2.105, "structure_is_from": "the Materials Project"}, {"formula": "NpS3", "space_group": "P2_1/m", "share_of_atoms": 0.111, "formation_energy_eV_per_atom": -1.451, "structure_is_by_analogy": true}], "energy_above_that_mixture_meV_per_atom": 28}, "notes_on_the_results": {"notes": ["Through its 6 S, Pb1 shares edges with 4 Pb, 2 Mn and 2 Np, and corners with 6 Pb (Pb–S–Pb 119 to 163°), 2 Mn and 1 Np. Through its 7 S, Pb2 shares faces with 2 Pb, edges with 2 Pb, 2 Mn and 3 Np, and corners with 6 Pb, 1 Mn and 2 Np. Through its 5 S, Mn shares edges with 4 Pb and 2 Np, and corners with 3 Pb, 2 Mn (Mn–S–Mn 114°) and 1 Np. Through its 6 S, Np shares edges with 5 Pb, 2 Mn and 2 Np, and corners with 3 Pb and 1 Mn.", "The formation energy is relative to fcc Pb, antiferromagnetic δ-Mn (lower in r²SCAN than its usual form), α-Np and orthorhombic S₈.", "The MnS in the mixture lies 45 meV per atom below its usual form, which is in space group Fm-3m (COD 9008675).", "In its magnetic order, a distortion shifts atoms by up to 0.02 Å, which is averaged out in the structure that is given.", "Its gap is called direct or indirect in the zone of the magnetic cell, which is twice as large as the crystal's primitive cell and folds its bands. r²SCAN puts the filled 5f levels of neptunium too high and the empty ones too low, so the real gap may be much wider than r²SCAN's.", "Its band edges weren't searched for again with spin–orbit coupling, so its gap with that may be too wide."]}, "run_times": {"relaxation_and_ground_state": ["The learned potential PET-OMat, first guess at the structure, which DFT may not use (18 atoms): 9 s on 4 vCPUs (Intel Xeon).", "r²SCAN single point, 7 runs (18 atoms, 24 k-points, spin-polarised): from 2.9 min to 8.5 min (both of those: light settings) on 4 vCPUs (Intel Xeon), summing to 37 min.", "r²SCAN single point, 9 runs (spin-polarised): from 67 s to 10 min (both of those: 36 atoms, 12 k-points, light settings) on 16 vCPUs, summing to 35 min.", "r²SCAN relaxation, 5 runs (spin-polarised): from 1.8 min (18 atoms, 144 k-points, 2 steps) to 29 min (18 atoms, 81 k-points, 26 steps) on 16 vCPUs, summing to 62 min.", "r²SCAN single point with band energies, 3 runs (36 atoms, spin-polarised): from 9.5 min (8 k-points, bands at 13 k-points) to 42 min (72 k-points, bands at 48 k-points) on 16 vCPUs, summing to 64 min.", "r²SCAN+SOC single point with band energies (36 atoms, 8 k-points, bands at 13 k-points): 23 min on 16 vCPUs (Intel Xeon).", "Together these used 51 vCPU-hours."]}}